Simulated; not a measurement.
{"formula": "RbPSe6", "space_group": "Pca2_1", "property": "relaxed structure and ground state", "method": {"name": "vdW-DF-cx", "program": "VASP 6.6.1", "in_general": "The crystal is relaxed with density functional theory in VASP, a plane-wave PAW code, using vdW-DF-cx, a nonlocal van der Waals functional, with spin. DFT starts from a learned potential's guess (PET-MAD or PET-OMat) where that lies near the starting structure, and from the starting structure too where the guess goes far. A few collinear magnetic orders are tried wherever a moment survives, and the relaxation keeps the starting symmetry unless such an order lowers it. All this is at 0 K, for perfectly ordered crystals, without zero-point energy, spin–orbit coupling or a Hubbard U. VASP gives the energies, forces and stresses, and our own optimiser moves the atoms and the cell, with the stress corrected for the finite cutoff."}, "values": {"volume_Å3_per_atom": 27.82, "density_g_per_cm3": 4.4, "formation_energy_eV_per_atom": -0.332, "band_gap_eV": 1.63, "least_direct_gap_eV": 1.68, "magnetic_order": "none"}, "structure": {"cell": {"a": 11.782, "b": 6.761, "c": 11.175}, "sites": [["Rb", "4a", 0.1305, 0.1811, 0], ["P", "4a", 0.1694, 0.7683, 0.3082], ["Se", "4a", 0.0873, 0.6684, 0.129], ["Se", "4a", 0.1034, 0.2636, 0.6885], ["Se", "4a", 0.1259, 0.0808, 0.3396], ["Se", "4a", 0.1291, 0.9324, 0.6037], ["Se", "4a", 0.1363, 0.5573, 0.4538], ["Se", "4a", 0.1399, 0.7365, 0.7846]], "relaxed_in": "vdW-DF-cx", "starting_structure": "a measured one from the Crystallography Open Database", "before_relaxation": {"space_group": "Pca2_1", "cell": {"a": 11.776, "b": 6.858, "c": 11.46}, "sites": [["Rb", "4a", 0.1322, 0.19, 0], ["P", "4a", 0.166, 0.7753, 0.3067], ["Se", "4a", 0.0851, 0.679, 0.1334], ["Se", "4a", 0.103, 0.256, 0.6888], ["Se", "4a", 0.126, 0.0779, 0.3351], ["Se", "4a", 0.1291, 0.9362, 0.6114], ["Se", "4a", 0.1344, 0.5654, 0.4426], ["Se", "4a", 0.1461, 0.7378, 0.7781]]}}, "measured": ["Measured at an unlisted temperature: a = 11.776 Å, b = 6.858 Å and c = 11.460 Å (Chung et al., Inorganic Chemistry, 2004; COD 4310931). The relaxed volume is 3.8% smaller. In the measured cell, the relaxed fractional coordinates put every atom within 0.13 Å of its measured place. One Se atom's nearest Se in the measured crystal lies at 2.35 Å, and in the relaxed one those two lie 2.42 Å apart. Either the calculation or the measurement may be at fault, since published coordinates are often much less sure than the cell."], "notes_on_the_results": {"notes": ["Relaxed RbPSe₆: space group Pca2_1, 32 atoms in the primitive cell, 27.82 Å³ per atom, 4.40 g/cm³", "Neighbours: Rb has 12 Se at 3.36 to 3.93 Å [3 more Se at 4.46 to 4.59 Å]. P has 4 Se (2 at 2.20, 1 at 2.27 and 1 at 2.33 Å). Se1 has 1 P at 2.33 Å, 1 Se at 2.39 Å (P–Se–Se 95°) and 2 Rb at 3.63 and 3.79 Å. Se2 and Se4 have 2 Se at 2.39 to 2.45 Å (101° apart) and 2 Rb at 3.36 to 3.82 Å. Se3 has 1 P at 2.20 Å and 3 Rb (1 at 3.45, 1 at 3.86 and 1 at 3.93 Å). Se5 has 1 P at 2.20 Å and 2 Rb at 3.64 and 3.78 Å. Se6 has 1 P at 2.27 Å, 1 Se at 2.42 Å (P–Se–Se 96°) and 1 Rb at 3.85 Å. The shortest Rb–P distance is 4.15 Å.", "Formation energy: −0.332 eV per atom, from bcc Rb (space group Im-3m), black P (space group Cmce; measured enthalpies usually start from red P or else from white P, which lies higher) and trigonal Se (space group P3_121).", "Magnetism: no moments survive from a start with parallel spins.", "Band gap (vdW-DF-cx): 1.63 eV, indirect, from a point near k = (0.5, 0.07, 0.44) to a point near k = (0.29, 0.21, 0). The least direct gap is 1.68 eV, at a point near k = (0.34, 0.14, 0.05). Here k is in the reciprocal axes of the conventional cell."]}, "run_times": {"this_calculation": ["The learned potential PET-MAD, first guess at the structure, which DFT may not use (32 atoms): 13 s on 4 vCPUs (AMD EPYC).", "VASP, vdW-DF-cx single point, 2 runs (32 atoms): 2.8 min (24 k-points) and 3.4 min (8 k-points, spin-polarised, light settings) on 32 vCPUs (AMD EPYC).", "The learned potential PET-OMat, finite-difference Hessian to precondition DFT's relaxation (32 atoms): 13 s on 4 vCPUs (AMD EPYC).", "VASP, vdW-DF-cx relaxation (32 atoms, 8 k-points, 8 steps): 15 min on 32 vCPUs (AMD EPYC).", "VASP, vdW-DF-cx single point with band energies (32 atoms, 12 k-points, bands at 134 k-points): 14 min on 32 vCPUs (AMD EPYC).", "Together these used 19 vCPU-hours."]}}